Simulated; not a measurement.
{"formula": "La(H2PO2)3", "space_group": "P-1", "property": "spin–orbit splittings at the band edges", "method": {"name": "r²SCAN with spin–orbit coupling", "program": "dft", "known_error": "In our tests on 11 semiconductors with no atom heavier than tellurium, r²SCAN's split-off energies were typically 5% under the measured ones (in Carrier and Wei, arXiv:cond-mat/0403409), while its gaps are usually too narrow, and its spin splittings have had only one test against measurement (Sakano et al., arXiv:1205.3005)."}, "notes": ["The bands, and so the gap, were made self-consistent with spin–orbit coupling, with no atom moved.", "The crystal has an inversion, which with time reversal keeps every level twofold, so no band's spins are split.", "Coordinates of k are in the reciprocal axes of the conventional cell.", "The remaining notes are on the crystal's structure and ground state.", "The gap in r²SCAN is typically 20 to 30% too narrow, by our tests."], "structure": {"cell": {"a": 6.783, "b": 7.097, "c": 8.862, "alpha": 82.21, "beta": 74.59, "gamma": 71.83}, "sites": [["La", "2i", 0.2288, 0.4203, 0.1441], ["H", "2i", 0.1241, 0.8469, 0.6756], ["H", "2i", 0.1551, 0.9366, 0.8975], ["H", "2i", 0.2927, 0.8232, 0.3349], ["H", "2i", 0.2966, 0.4121, 0.5577], ["H", "2i", 0.3334, 0.0917, 0.5604], ["H", "2i", 0.399, 0.1401, 0.8107], ["P", "2i", 0.1784, 0.2785, 0.5628], ["P", "2i", 0.2204, 0.7756, 0.802], ["P", "2i", 0.3969, 0.8624, 0.1792], ["O", "2i", 0.0166, 0.2873, 0.7191], ["O", "2i", 0.0951, 0.3086, 0.4165], ["O", "2i", 0.1245, 0.612, 0.893], ["O", "2i", 0.2814, 0.0651, 0.1198], ["O", "2i", 0.4271, 0.6875, 0.0834], ["O", "2i", 0.4601, 0.7159, 0.7403]], "relaxed_in": "r²SCAN", "starting_structure": "a measured one from the Crystallography Open Database"}, "values": {"r²SCAN_gap_without_the_coupling_eV": 5.53, "r²SCAN_gap_with_the_coupling_eV": 5.47, "valence_top_at": "Γ", "conduction_bottom_at": "zone-boundary point k = (0, 0.5, 0.5)", "valence_spin_splitting_meV": 0, "valence_spin_splitting_coefficient_α_eV_Å": 0, "conduction_spin_splitting_meV": 0, "conduction_spin_splitting_coefficient_α_eV_Å": 0}, "ground_state": {"method": "r²SCAN", "program": "dft", "energy_above_hull_meV_per_atom": 48, "magnetic_order": "none"}, "notes_on_the_results": {"notes": ["Without the coupling, neither edge is a threefold level that lies clear of the other bands, so no split-off energy is given."]}, "run_times": {"this_property": ["r²SCAN+SOC single point with band energies (32 atoms, 32 k-points, with a search for the band edges over many further k-points): 28 s on 16 vCPUs (AMD EPYC)."]}}